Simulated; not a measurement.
{"property": "core-level binding energies and their shifts (XPS)", "surface": "bare Si(100), with buckled dimers (p(2×2))", "species": "CF2 (difluorocarbene), adsorbed whole. Its C is bonded to 2 Si of the surface.", "structure_from": "r²SCAN+rVV10 in our DFT code relaxed it, after a search with a learned potential. It's the lowest structure found in which the adsorbate stays whole, and its reactions, which may lead lower, weren't searched for. In that functional it lies at -2.61 eV from the clean slab and the free adsorbate.", "series": ["Core levels after adsorption of CFx on bare Si(100), with buckled dimers (p(2×2)), changing the number of F", "Core levels after adsorption of CF2 on the bare (100) faces of group IV, changing the crystal", "Core levels after adsorption of CF2 on Si(100), changing how the surface is ended"], "slab": "The slab was cut from the bulk crystal, with 7 atomic layers and an H-capped back. The lowest 2 layers and their H are held. Here its cell has 56 Si, 16 H, C and 2 F in all, on 1.18 nm², which makes 0.85 of the added species per nm². The p(2×2) buckling stands in for the real face's closely related c(4×2).", "definition": "A binding energy is the energy that takes one electron out of that atom's core shell, with the other electrons relaxed and the nuclei held, as in the main line of an X-ray photoelectron spectrum (XPS). It counts from the clean face's vacuum level, with the substrate's own lines held where they are on the clean face, as spectra are aligned in practice. A measured spectrum counts from the sample's Fermi level, and so lies several eV lower, so it's the distances between the lines here, the substrate's included, that compare with one. A shift is this line less the other, so that a positive one is a higher binding energy. Its initial-state part is the change in the depth of the shell's Kohn–Sham level without a hole, and its final-state part is the rest, which is negative where the hole is better screened. Satellites, multiplets and vibrations are left out.", "method": "Plane-wave PAW DFT in VASP 6.6.1, in r²SCAN, HSE06 and PBEsol, all on that one structure, with a cutoff of 450 eV, real-space projectors, Gaussian smearing of 0.05 eV, a shifted 2×2 mesh, and the Coulomb kernel cut off across the vacuum. The PAW files are Si_GW, H, C and F. Each energy is the difference of two self-consistent total energies, with and without the hole (ΔSCF). The hole is spherical and has no spin, and the rest of the core is frozen. The runs have no spin. The electron leaves the slab. Our own classical correction turns the thin slab, with a hole in every cell, into a thick solid with one hole. It treats the hole as a charge in a layered dielectric (after Komsa and Pasquarello, Phys. Rev. Lett. 110, 095505, 2013), whose permittivity is the slab's own answer to a field in r²SCAN. With a hole the bands' fillings are held, with few or no empty bands, so VASP's warnings of too few bands and of their order are expected. The energy is minimised until a step gains under 3 meV, or for at most 16 steps (twice, if those still gain over 30), in PBEsol from the ground state's orbitals, and then in each other functional from the last one's. That aims at the state which grows out of the ground state, though where the hole pulls an empty level down, electrons can drift into it. HSE06 took one point of that mesh, plus r²SCAN's change from there to the whole mesh. Charges are Bader's, from critic2, and count the hole's own. They're only a rough guide to a shift, since a hole makes its atom's basin swell, and the border between two atoms of one element moves easily. So a species' gain of Bader electrons overstates what the hole draws from the slab, most of all where its atom is bonded to the surface. A bond here is a distance within about 0.4 Å of the sum of two covalent radii.", "scale": "The calculation gives only differences, so each functional is made to match one measured line of each element, which no shift depends on: C 1s at 290.84 eV in CH4 gas (as given by Wang and Chong, 2025); F 1s at 694.31 eV in HF gas (as given by Beach, 1985); Si 2p3/2 at 107.1 eV in SiH4 gas (our estimate from the 107.3 eV that Ozaki et al., 2016 give for Si 2p, which we take for the doublet's centre).", "known_errors": "Our lab check was on bare and ended faces of Si, Ge, diamond and SiC, small organic molecules on Si and Ge, and bare III–V faces. r²SCAN missed 31 measured shifts between two lines of one element in one sample by 0.12 eV on average, or 25% of their mean size (HSE06 by 0.12 eV and PBEsol by 0.14 eV), and by 0.6 at most, and had the right sign in 24 of the 25 of 0.2 eV or more. It missed 6 distances between lines of unlike elements by 0.17 eV on average, or 0.06% (HSE06 by 0.16 eV and PBEsol by 0.24 eV), and by 0.3 at most. In a change of those from one species or surface to another it missed by 0.23 eV, or 25% of the changes' mean size. That met our own marks. On the molecules by which we chose the PAW files, r²SCAN's shifts differed on average from those of all-electron PySCF, whose whole core relaxes, by 0.05 eV for C (1%; 10 molecules; 0.03 eV in the final-state part alone), 0.03 eV for F (3%; 8 molecules; 0.01 eV in the final-state part alone) and 0.18 eV for Si (7%; 6 molecules; 0.11 eV in the final-state part alone). In tests on a few insulators and semiconductors, a line moved by 0.03 eV on average and 0.16 at most with the holes twice as far apart, at the same coverage (21 holes, in PBEsol); by 0.03 eV on average and 0.10 at most with a thicker slab (9 holes, in PBEsol); by 0.01 eV on average and 0.08 at most with a finer k-mesh (15 holes, in PBEsol); by 0.03 eV on average and 0.13 at most with a cutoff of 600 eV and exact projectors (9 holes, in r²SCAN). No shift of a surface species from a free molecule was checked against measurements, and such a one also has the error of the face's vacuum level. The lines are for this coverage, and include the field of the species in the other cells. In three PBEsol tests outside metals, a quarter of the coverage moved a line by 0.14 to 0.37 eV, or 14 to 27% of the species' change to the vacuum level. A line also depends on its structure: bonds 0.02 Å shorter moved one molecule's Hf 4f by 0.22 eV.", "substrate": {"about": "Its own lines are of a hole on one atom near the clean slab's middle, which is only 4 Å under its outermost atoms, moved by their initial-state shifts to the mean of that element's atoms there.", "binding_energy_eV": {"Si 2p3/2": {"r²SCAN": 104.24, "HSE06": 104.29, "PBEsol": 104.34}}, "standard_deviation_of_those_atoms'_levels_in_r²SCAN_eV": {"Si": 0.17}, "electronic_permittivity_in_the_slab's_middle_in_r²SCAN": 12.4, "change_of_the_vacuum_level_from_the_clean_face's_in_r²SCAN_eV": 0.19}, "lines": [{"line": "C 1s", "atom": "C1", "which_is": "C in CF2, bonded to 2 F, and to 2 Si of the surface", "atoms_like_it_with_itself": 1, "bond_lengths_ang": {"F": [1.36, 1.36], "surface Si": [1.95, 1.96]}, "height_over_the_clean_face's_outermost_heavy_atom_ang": 1.1, "binding_energy_eV": {"r²SCAN": 292.41, "HSE06": 292.48, "PBEsol": 292.41}, "shifts": [{"from": "free CF2's C bonded to 2 F", "eV": {"r²SCAN": -5.79, "HSE06": -6.09, "PBEsol": -5.7}, "initial-state_part_in_r²SCAN_eV": -0.72, "final-state_part_in_r²SCAN_eV": -5.07}], "in_r²SCAN": {"bader_charge_without_and_with_the_hole_e": [0.11, -0.2], "species'_gain_of_bader_electrons_with_the_hole": 0.61, "correction_for_the_hole's_images_already_included_eV": 2.37}}, {"line": "F 1s", "atom": "F2", "which_is": "F in CF2, bonded to C", "atoms_like_it_with_itself": 2, "bond_lengths_ang": {"C": [1.36]}, "height_over_the_clean_face's_outermost_heavy_atom_ang": 1.9, "binding_energy_eV": {"r²SCAN": 691.15, "HSE06": 691.07, "PBEsol": 691.17}, "shifts": [{"from": "free CF2's F bonded to C", "eV": {"r²SCAN": -4.34, "HSE06": -4.39, "PBEsol": -4.36}, "initial-state_part_in_r²SCAN_eV": -1.37, "final-state_part_in_r²SCAN_eV": -2.97}], "in_r²SCAN": {"bader_charge_without_and_with_the_hole_e": [-0.67, 0.03], "species'_gain_of_bader_electrons_with_the_hole": 0.48, "correction_for_the_hole's_images_already_included_eV": 2.59}}, {"line": "Si 2p3/2", "atom": "Si3", "which_is": "surface Si bonded to 3 Si, and to C of the species", "atoms_like_it_with_itself": 2, "bond_lengths_ang": {"Si": [2.35, 2.35, 2.37], "species C": [1.96]}, "height_over_the_clean_face's_outermost_heavy_atom_ang": -0.4, "binding_energy_eV": {"r²SCAN": 104.1, "HSE06": 104.14, "PBEsol": 104.21}, "shifts": [{"from": "the substrate's own line", "eV": {"r²SCAN": -0.15, "HSE06": -0.15, "PBEsol": -0.13}, "initial-state_part_in_r²SCAN_eV": -0.18, "final-state_part_in_r²SCAN_eV": 0.03}], "in_r²SCAN": {"bader_charge_without_and_with_the_hole_e": [0.33, -0.72], "range_of_the_like_atoms'_initial-state_shifts_from_this_one_eV": [0.0, 0.18], "correction_for_the_hole's_images_already_included_eV": 2.26}}], "agreement_of_the_functionals": {"shifts_whose_sign_they_agree_on": 3, "shifts_whose_sign_they_disagree_on": 0, "their_mean_span": "0.15 eV, or 4% of the shifts' mean size"}, "clean_face's_top_atoms'_binding_energies_in_r²SCAN_eV": ["Si bonded to 3 Si, 0.0 Å deep: 103.74", "Si bonded to 4 Si, 1.5 Å deep: 104.27", "Si bonded to 3 Si, 0.7 Å deep: 104.46"], "structure": {"about": "In Å, with z along the outward normal. The atoms with lines are numbered, and the rest of the species and the slab's nearest atoms follow.", "cell_ang": [[10.872, 0.0, 0.0], [0.0, 10.872, 0.0], [0.0, 0.0, 22.0]], "atoms": ["C1 0.00 0.00 0.00", "F2 0.77 0.79 0.79", "Si3 0.85 -0.85 -1.55", "F -0.79 -0.76 0.80", "Si -0.82 0.83 -1.56", "Si -0.22 -2.68 -2.56", "Si 2.68 0.22 -2.56", "Si -1.39 -1.35 -4.10", "Si 1.36 1.39 -4.09", "Si -1.82 -3.64 -1.07", "Si 3.64 1.82 -1.07"]}, "run_times": ["the ground state of a slab in VASP, in PBEsol and then r²SCAN, with its answer to a field (75 atoms): 421 s on 16 vCPUs (AMD EPYC).", "the ground state of a slab in VASP, in PBEsol and then r²SCAN and then HSE06 (75 atoms): 504 s on 16 vCPUs (AMD EPYC).", "a core hole of a slab in VASP, in PBEsol and then r²SCAN, 3 runs (75 atoms): 227 to 274 s each on 16 vCPUs (AMD EPYC).", "a core hole of a slab in VASP, in PBEsol and then r²SCAN and then HSE06, 3 runs (75 atoms): 304 to 375 s each on 16 vCPUs (AMD EPYC, Intel Xeon)."]}